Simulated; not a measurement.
{"material": "amorphous Ge₃₈Sb₂₅Se₃₇", "family": "infrared chalcogenide glasses", "design": {"base": "Se", "second": "Ge", "second_percent": 38, "third": "Sb", "third_percent": 25, "fourth": null, "fourth_percent": 0}, "nominal_atomic_percent": {"Ge": 38.0, "Sb": 25.0, "Se": 37.0}, "method": "One cell of this glass, which learned potentials quenched from the melt and DFT then relaxed. One cell's values scatter about the glass's. The melts were cooled under a load, which was chosen to bring six trial glasses near their measured densities. So fast a quench leaves more disorder than a real glass has, and the composition may really crystallise or unmix. The cells were relaxed in r²SCAN+rVV10 at one k-point, without spin, first by VASP and then more tightly by our DFT code, which moved this cell's atoms by up to 0.72 Å. The density, the neighbours, the spectrum and HSE06's levels are our DFT code's, of the cells as it left them. The moduli, the formation energy and any dielectric constant are VASP's, of the cells as VASP had left them. A cell counts as relaxed if no force is over 0.15 eV/Å. A learned potential proposes how the ions follow a strain or a field, and directions in which it slides are pinned. That can leave one cell's modulus a fifth too high. The moduli are Voigt's averages, an upper bound. Neighbours are counted within 0.4 Å of the sum of their covalent radii but not across four-membered rings, and their means are over the atoms. The mean bond length averages each kind of bond's median. The formation energy is from the elements' crystals and molecules, whose runs had their own cutoff and k-meshes, with no correction. The electrons' responses are plain r²SCAN's. The spectrum is our DFT code's, of independent electrons on a 2×2×2 mesh, with the empty bands raised by HSE06's shift. Tauc's line is fitted where α is 100,000 to 400,000 per cm. The index is at 1550 nm, from that spectrum alone. The index leaves out the defects' absorption, below the Tauc gap or under 0.25 eV in r²SCAN. A nearly gapless cell's index can be a fifth from the others'. In plain r²SCAN this cell's gap is 0.47 eV at Γ, but 0.21 eV on the spectrum's mesh, so a gap at Γ overstates its band gap.", "check_against_measurements": {"summary": "Against measurements on chalcogenide films and glasses, this method's mean error, and its root-mean-square error in a change, were: density 3% low and 4% (32 cases, and 1 with no value); Young's modulus 14% low and 20% (32 cases); index 7% high and 11% (18 cases); dielectric constant κ 4% high and 24% (8 cases, and 2 with no value); Tauc gap 22% low and 29% (27 cases). Over amorphous materials of all sorts, they were 1% high and 2% for 50 bond lengths, and 1% high and 13% for 53 coordination numbers. Between like materials the Tauc gap did no better than predicting no change. There were too few cases to judge dielectric constant κ. No formation energy or thermal conductivity was compared. The check didn't have our DFT code's relaxation, spectra and levels, so the errors with those are untested.", "properties": {"density": {"bar": "met", "least_change_taken_as_resolved": "10%"}, "Young's modulus": {"bar": "missed, with an error in a change of 20%, against a bar of 13% and 44% for predicting no change", "least_change_taken_as_resolved": "22%"}, "refractive index": {"bar": "missed, with an error in a change of 11%, against a bar of 3.5% and 22% for predicting no change", "least_change_taken_as_resolved": "13%"}, "mean bond length": {"bar": "missed, with an error in a change of 2.7% among films, against a bar of 2% and 22% for predicting no change", "least_change_taken_as_resolved": "4%"}, "mean coordination number": {"bar": "missed, with an error in a change of 13% (15% among films), against a bar of 10% and 69% for predicting no change", "least_change_taken_as_resolved": "17%"}}, "failed": {"Tauc gap, between like materials": "an error in a change of 29%, against a bar of 9% and 24% for predicting no change"}}, "atoms_in_the_cell": {"Ge": 39, "Sb": 26, "Se": 38}, "density_g_per_cm3": 5.26, "youngs_modulus_gpa": null, "mean_coordination": 3.068, "mean_bond_length_angstrom": 2.576, "formation_energy_ev_per_atom": -0.032, "refractive_index": 4.471, "tauc_gap_ev": 0.463, "bulk_modulus_gpa": null, "shear_modulus_gpa": null, "hse06_gap_between_levels_at_gamma_ev": 0.69, "failures": ["It gave no response to a field. The electrons didn't reach self-consistency."], "structure_from_the_learned_potential": {"cubic_cell_side_angstrom": 14.165, "positions_angstrom": {"Ge": [[1.28, 0.603, 8.743], [6.678, 13.865, 9.788], [4.594, 2.338, 7.832], [0.063, 13.052, 3.159], [5.679, 9.518, 12.212], [11.514, 8.931, 5.59], [1.824, 5.322, 5.568], [1.751, 7.954, 11.427], [5.544, 10.891, 0.133], [8.307, 11.626, 2.536], [3.346, 11.356, 9.404], [3.708, 8.498, 6.768], [10.754, 7.574, 12.24], [11.039, 6.265, 1.065], [3.735, 9.284, 10.709], [12.431, 7.948, 14.043], [5.079, 0.517, 0.841], [12.999, 10.246, 0.604], [2.888, 0.831, 10.594], [2.024, 12.081, 5.893], [9.424, 8.571, 10.401], [3.797, 4.83, 11.921], [13.997, 6.78, 8.623], [9.805, 1.5, 7.688], [11.005, 13.622, 0.845], [4.713, 3.556, 14.03], [12.862, 3.942, 12.677], [0.338, 12.395, 11.929], [13.286, 1.786, 11.561], [7.423, 10.098, 10.527], [1.664, 0.331, 6.28], [7.867, 13.029, 6.315], [0.759, 8.816, 3.451], [11.737, 12.688, 5.999], [6.171, 7.238, 13.288], [10.288, 6.197, 3.421], [7.932, 1.864, 9.296], [0.514, 7.076, 13.523], [10.058, 4.752, 9.72]], "Sb": [[0.747, 12.168, 9.264], [5.086, 4.71, 4.634], [4.063, 7.748, 2.117], [13.488, 0.378, 1.123], [10.783, 11.303, 13.753], [4.737, 7.45, 9.046], [11.395, 3.666, 0.744], [11.352, 9.738, 8.914], [6.752, 0.957, 2.928], [7.832, 7.033, 5.984], [7.978, 3.592, 1.979], [3.393, 12.568, 0.299], [2.722, 12.946, 3.328], [10.871, 0.572, 11.233], [4.292, 11.12, 6.87], [1.161, 7.877, 6.044], [1.259, 0.631, 12.738], [8.698, 4.424, 4.646], [12.206, 5.765, 10.847], [4.524, 13.004, 11.207], [2.489, 1.623, 4.045], [12.461, 3.423, 4.692], [1.216, 10.526, 13.549], [13.873, 10.985, 6.714], [12.91, 10.654, 3.301], [13.844, 3.103, 2.148]], "Se": [[7.309, 12.477, 0.351], [3.198, 2.126, 1.1], [6.572, 12.575, 4.174], [0.872, 4.687, 13.337], [14.159, 8.838, 10.012], [9.805, 0.907, 13.568], [9.224, 6.359, 13.64], [6.035, 5.615, 11.449], [3.709, 7.221, 13.724], [0.705, 6.978, 1.864], [5.821, 13.931, 7.561], [9.842, 13.646, 2.861], [11.612, 7.442, 7.684], [5.813, 4.934, 1.639], [13.958, 2.397, 9.365], [8.511, 6.576, 9.375], [10.031, 10.53, 6.791], [2.791, 4.872, 3.431], [11.503, 14.014, 8.101], [10.63, 3.787, 7.595], [8.852, 1.073, 5.58], [6.76, 3.518, 8.017], [5.359, 7.667, 5.032], [13.632, 0.317, 5.082], [2.754, 9.912, 2.748], [9.351, 8.321, 4.194], [12.041, 12.235, 11.64], [6.157, 9.289, 1.813], [3.74, 4.815, 6.983], [12.445, 6.055, 4.453], [6.315, 1.827, 13.431], [8.984, 3.087, 11.1], [4.302, 2.719, 10.389], [2.291, 6.002, 10.068], [8.464, 12.273, 10.149], [0.307, 3.657, 6.319], [6.633, 9.384, 8.389], [5.023, 1.868, 4.749]]}}, "structure_relaxed_by_dft": {"cubic_cell_side_angstrom": 14.163, "positions_angstrom": {"Ge": [[1.379, 0.634, 8.748], [6.878, 13.99, 10.552], [4.75, 2.12, 8.085], [0.122, 13.188, 3.158], [5.57, 9.344, 12.135], [11.266, 9.177, 5.22], [1.858, 5.421, 5.484], [1.608, 7.696, 10.86], [5.485, 10.849, 14.123], [8.224, 11.644, 2.559], [3.134, 11.171, 9.375], [3.672, 8.573, 6.633], [11.107, 8.191, 12.207], [11.213, 6.413, 0.927], [3.653, 9.053, 10.545], [13.291, 7.778, 0.424], [4.955, 0.404, 0.661], [13.339, 10.252, 0.561], [2.869, 0.744, 10.714], [1.99, 12.137, 5.84], [9.398, 8.532, 10.344], [3.837, 4.763, 12.086], [13.877, 6.48, 8.571], [9.904, 1.551, 7.858], [10.958, 13.424, 0.877], [4.915, 3.609, 14.14], [12.808, 4.011, 12.484], [0.217, 12.525, 11.845], [13.218, 1.823, 11.41], [7.36, 9.943, 10.534], [1.743, 0.386, 6.319], [7.864, 13.171, 6.648], [0.78, 8.919, 3.63], [11.751, 12.866, 5.885], [5.927, 7.109, 13.322], [10.422, 6.181, 3.284], [8.049, 1.909, 9.482], [0.991, 6.882, 13.115], [10.203, 4.812, 9.77]], "Sb": [[0.673, 12.235, 9.183], [5.188, 4.882, 4.788], [4.321, 7.756, 2.397], [13.315, 0.409, 1.139], [10.97, 11.021, 13.764], [4.812, 7.416, 8.772], [11.132, 3.813, 0.404], [10.824, 9.938, 8.509], [6.452, 0.807, 2.957], [8.49, 7.073, 6.369], [8.123, 3.193, 2.26], [3.192, 12.34, 13.98], [2.733, 12.998, 3.327], [10.83, 0.534, 11.236], [4.225, 11.185, 6.889], [1.092, 7.92, 6.117], [1.163, 0.817, 12.767], [9.045, 4.358, 4.72], [12.245, 6.028, 10.893], [4.297, 12.715, 11.227], [2.516, 1.679, 4.087], [12.225, 3.334, 4.815], [1.224, 10.379, 13.029], [13.757, 11.063, 6.712], [13.039, 10.793, 3.162], [13.347, 3.114, 2.104]], "Se": [[7.243, 12.453, 0.315], [3.247, 2.183, 1.056], [6.607, 12.737, 4.366], [0.846, 4.464, 13.3], [14.042, 8.81, 9.655], [9.791, 0.729, 13.567], [9.434, 7.361, 13.812], [6.052, 5.584, 11.48], [3.338, 6.977, 13.979], [0.287, 6.97, 2.374], [5.85, 13.924, 8.246], [9.665, 13.703, 2.814], [11.045, 7.594, 7.233], [6.218, 4.866, 1.719], [13.904, 2.297, 9.177], [8.497, 6.475, 9.347], [9.606, 10.734, 6.311], [2.968, 5.042, 3.383], [11.451, 13.875, 8.134], [10.939, 3.778, 7.752], [8.872, 1.11, 5.76], [6.834, 3.489, 8.141], [5.375, 7.758, 5.045], [13.657, 0.394, 5.144], [2.811, 9.828, 2.782], [9.29, 8.226, 3.958], [11.966, 12.158, 11.594], [6.178, 9.498, 1.8], [3.692, 4.81, 6.928], [12.276, 5.945, 4.781], [6.558, 1.893, 13.697], [9.215, 3.197, 11.219], [4.434, 2.502, 10.606], [1.914, 5.743, 9.526], [8.511, 12.023, 10.314], [0.383, 3.675, 6.128], [6.61, 9.357, 8.319], [5.02, 1.936, 4.826]]}}, "structure_as_vasp_had_left_it": {"cubic_cell_side_angstrom": 14.152, "positions_angstrom": {"Ge": [[1.388, 0.649, 8.747], [6.858, 14.038, 10.51], [4.77, 2.123, 7.973], [0.126, 13.182, 3.156], [5.684, 9.351, 12.108], [11.318, 8.955, 5.301], [1.818, 5.411, 5.366], [1.674, 7.69, 10.904], [5.521, 10.813, 14.105], [8.187, 11.545, 2.586], [3.197, 11.16, 9.385], [3.734, 8.532, 6.733], [11.101, 8.142, 12.27], [11.028, 6.406, 1.054], [3.721, 9.056, 10.591], [13.118, 7.79, 0.468], [4.917, 0.39, 0.681], [13.239, 10.258, 0.622], [2.888, 0.745, 10.703], [2.06, 12.132, 5.848], [9.482, 8.606, 10.356], [3.75, 4.658, 11.882], [13.793, 6.689, 8.39], [9.937, 1.565, 7.844], [10.928, 13.41, 0.868], [4.9, 3.583, 14.042], [12.809, 4.061, 12.506], [0.209, 12.497, 11.864], [13.228, 1.859, 11.444], [7.426, 10.002, 10.485], [1.785, 0.4, 6.314], [7.897, 13.092, 6.641], [0.806, 8.957, 3.592], [11.749, 12.83, 5.919], [5.976, 7.073, 13.246], [10.104, 6.058, 3.385], [8.069, 1.943, 9.444], [0.903, 6.935, 13.157], [10.189, 4.881, 9.768]], "Sb": [[0.722, 12.224, 9.193], [5.135, 4.754, 4.573], [4.245, 7.669, 2.183], [13.29, 0.415, 1.131], [10.909, 11.024, 13.732], [4.7, 7.237, 8.888], [11.088, 3.822, 0.412], [11.093, 9.948, 8.611], [6.547, 0.733, 2.88], [7.809, 7.22, 6.177], [8.149, 3.237, 2.426], [3.228, 12.324, 13.987], [2.747, 12.986, 3.308], [10.818, 0.579, 11.246], [4.304, 11.156, 6.906], [1.162, 7.93, 6.065], [1.181, 0.79, 12.783], [8.564, 4.392, 5.042], [12.281, 6.051, 10.853], [4.345, 12.722, 11.239], [2.485, 1.681, 4.044], [12.23, 3.312, 4.802], [1.17, 10.362, 13.111], [13.811, 11.076, 6.722], [13.007, 10.805, 3.247], [13.342, 3.125, 2.09]], "Se": [[7.262, 12.421, 0.357], [3.205, 2.148, 1.014], [6.589, 12.681, 4.397], [0.864, 4.507, 13.332], [14.152, 8.85, 9.643], [9.748, 0.751, 13.576], [9.341, 7.36, 13.797], [5.993, 5.547, 11.382], [3.366, 7.036, 13.887], [0.269, 7.005, 2.366], [5.879, 13.926, 8.174], [9.693, 13.569, 2.859], [11.371, 7.607, 7.47], [6.216, 4.815, 1.703], [13.948, 2.357, 9.221], [8.536, 6.578, 9.41], [9.82, 10.661, 6.408], [2.834, 4.97, 3.241], [11.509, 13.915, 8.159], [10.92, 3.819, 7.742], [8.925, 1.046, 5.745], [6.854, 3.521, 8.067], [5.431, 7.752, 5.037], [13.689, 0.411, 5.137], [2.877, 9.807, 2.772], [9.151, 8.214, 4.055], [11.944, 12.179, 11.586], [6.187, 9.358, 1.723], [3.646, 4.742, 6.78], [12.118, 5.908, 4.682], [6.51, 1.812, 13.635], [9.205, 3.231, 11.204], [4.483, 2.494, 10.537], [2.243, 5.815, 9.523], [8.515, 12.124, 10.331], [0.328, 3.678, 6.103], [6.563, 9.408, 8.339], [5.038, 1.938, 4.699]]}}, "electronic_dielectric_constant": null, "notes_on_the_results": {"why_null": "Values of youngs_modulus_gpa, bulk_modulus_gpa and shear_modulus_gpa that aren't known to be sound are left out."}, "run_times": ["melt and quench on a learned NEP in LAMMPS, and an anneal on PET-MAD-S 1.6, 6 runs (97 to 103 atoms): 874 to 1,214 s each on 4 vCPUs (AMD EPYC).", "r²SCAN+rVV10 relaxation in our DFT code, 6 runs (97 to 103 atoms): 48 to 242 s each on 8 vCPUs (AMD EPYC).", "r²SCAN optical spectrum and HSE06 levels in our DFT code, 6 runs (97 to 103 atoms): 113 to 227 s each on 16 vCPUs (AMD EPYC)."]}